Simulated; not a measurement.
{"property": "binding of a point defect to a dislocation", "host": "GaP", "host_structure": "zinc-blende", "dislocation": "30° Shockley partial", "burgers_vector": "1/6⟨112⟩, 2.23 Å long", "line": "⟨110⟩", "glide_plane": "{111}", "core": "P core", "form": "glide set, with its core atoms paired along the line", "defect": "Se in place of P", "series": ["Substitutes for P, and its vacancy, at the 30° Shockley partial (P core) in GaP, by defect", "Se in place of P at the dislocations of GaP, by dislocation"], "definition": "The defect's energy in the perfect crystal less that at its best place found at the core, each over the same cell without it, so that a positive value means attraction. The defect is defined by the atoms added and removed, and may take any shape. The main value has the Fermi level at the middle of each method's own gap, and on each side the charge that HSE06 makes stable there, among those found. The cores' own bands keep their filling.", "cell": "A periodic cell of 576 atoms, 15.4 Å long along the line, has two straight dislocations of opposite sign, joined by a ribbon of intrinsic stacking fault. Each lies 19 Å from the nearest other, and the cell was strained to cancel its mean stress, except along the line. The two cores are chemically unlike, and can carry opposite charges, which shifts each one's electrostatic potential. One dislocation takes the defect.", "method": "Plane-wave PAW DFT in our DFT code, at 0 K, with no vibrations or spin–orbit coupling. Every run has a cutoff of 330 eV (the middle of its fade, and below the program's default for many elements) and Gaussian smearing of 0.01 eV. r²SCAN relaxed the structures, at its own lattice. The values in HSE06 and a dielectric-dependent r²SCAN hybrid (10.7% exact exchange, which is 1/ε∞ in r²SCAN) are single points on those. Each supercell's energy follows our DFT code's search for lower electronic states, magnetic ones included. The reference is a perfect supercell of 576 atoms with the same length along the line. Forces are under 0.02 eV/Å, at the k-point (¼, ¼, ¼). Charged cells have Kumagai and Oba's correction, with r²SCAN's static permittivity (a mean of 11.4), and the two cells are aligned by the potential at the atoms farthest from the cores. A charge counts only where our own test finds its carriers bound to the defect, and not spread through the cell or along a core. A carrier that only a hybrid's own relaxation would trap is missed.", "search": "At the core the learned potential PET-MAD made 62 relaxations, from unlike sites and from random leaps. At each charge of the main search another learned potential relaxed 42 starts. DFT relaxed 32 structures: the lowest of those and some sites picked for their strain or bonding, and at other charges its own lowest and some with a bond opened, and some for their likeness to the crystal's best. The perfect crystal was searched likewise, with 6 in DFT.", "known_errors": "This kind of calculation missed its small check against measurements. In Si, r²SCAN binds neutral O 44% and neutral B 90% more strongly than measured, and neutral Au 53% more weakly, though measurements average over sites. A weaker check of sites, mostly against images of nitride alloys, passed with 9 of 10: in eight cases in GaN, AlN and diamond (four from one experiment) r²SCAN puts the solute on the observed side of the core, as its size alone would, and in GaN it picks the dislocation that gathers more Al, but not the one that gathers more Mg. Binding energies in other hosts, and the charge levels, are unchecked. In 15 repeats, a cell with 1.8 times the atoms changed r²SCAN's binding by 0.025 eV (3%) on average, and by up to 0.08 eV (20%) for a charged dopant in GaAs. In 5, a longer line changed it by 0.016 eV (1%) on average. In 29 random cases, two searches from different seeds, one twice as wide and neither with exchanges of atoms, gave main values within 0.05 eV in 25. For a vacancy and an interstitial in SiC they differed by 0.6 and 0.7 eV (19 and 66%). In 6 cases the energy at some charge differed by over 0.1 eV, so the other charges and the levels are less sure. On 67 bindings in 14 semiconductors, r²SCAN in VASP differed by 0.024 eV (2%) on average, and at most by 0.18 eV (43%), for Cu in InP. That leaves out five in which VASP ended in another spin state, and those in which it gave no value. In 58 tests of r²SCAN, PBEsol and RPBE on small cells, these settings gave forces within 0.5% of those at 600 eV with the default cores.", "doubts": ["A charged defect's binding here includes the electrostatic potential of a charged line, which depends on the distance to the other core, and in a real crystal on its screening.", "Some of these results are doubtful; see the notes after them."], "charge": {"at_the_core": -1, "in_the_perfect_crystal": 1}, "binding_energy_eV": {"r²SCAN": 1.02, "HSE06": 0.75, "dielectric-dependent r²SCAN hybrid": 0.96}, "agreement": "All find attraction. They span 0.27 eV, or 30% of their mean size.", "by_charge": {"+1": {"r²SCAN at the core": "4 Ga at 2.53–2.65 Å, 0.0 μB", "r²SCAN in the perfect crystal": "4 Ga at 2.53 Å, 0.0 μB", "binding_eV": {"r²SCAN": -0.03, "HSE06": -0.05}}, "0": {"r²SCAN at the core": "3 Ga at 2.41–2.44 Å, 1.0 μB", "r²SCAN in the perfect crystal": "leaves electrons in a band"}, "−1": {"r²SCAN at the core": "3 Ga at 2.40–2.44 Å, 0.0 μB", "r²SCAN in the perfect crystal": "3 Ga at 2.47 Å, 0.0 μB, and metastable, as freeing carriers to a band gains 0.35 eV"}, "−2": {"r²SCAN at the core": "3 Ga at 2.41–2.45 Å, 1.0 μB, but not stable while the clean core is neutral, so the core itself may hold these carriers", "r²SCAN in the perfect crystal": "not calculated"}, "−3": {"r²SCAN at the core": "3 Ga at 2.40–2.47 Å, 0.0 μB, but not stable while the clean core is neutral, so the core itself may hold these carriers", "r²SCAN in the perfect crystal": "leaves electrons in a band"}}, "charge_levels": {"about": "Transitions between the charges that count, in eV above the perfect crystal's valence edge, so with no shallow, hydrogen-like ones. HSE06 has only the charges that r²SCAN makes stable, or nearly so, in or near its gap, at the core or in the crystal. The core's are given only within the window in which the clean core stays neutral, as judged by the clean array's bands and by opening a bond to trap two carriers.", "r²SCAN": {"crystal's_gap": 1.85, "in_the_perfect_crystal": "none found", "window": [0.29, 1.0], "at_the_core": {"+1/−1": 0.4}, "binding_eV_with_the_Fermi_level_at_the_window's_ends": [-0.03, 1.17]}, "HSE06": {"crystal's_gap": 2.23, "in_the_perfect_crystal": "none found", "window": [0.36, 1.34], "at_the_core": {"+1/−1": 0.72}, "binding_eV_with_the_Fermi_level_at_the_window's_ends": [-0.05, 1.2]}}, "by_place": {"about": "r²SCAN's binding at each unlike place that it relaxed, with the charge +1 there and in the perfect crystal. It leaves out 2 where the defect didn't hold that charge or the other dislocation changed, which may be lower.", "columns": ["x from the core's middle (Å)", "y", "the clean site's volume (% over the crystal's)", "nearest atoms", "binding (eV)"], "rows": [[9.4, 8.8, 0.0, "4 Ga at 2.53 Å", -0.01, "between the dislocations"], [-1.9, 2.6, 4.1, "4 Ga at 2.53–2.65 Å", -0.03], [-1.9, 2.5, 6.4, "4 Ga at 2.55–2.62 Å", -0.04], [1.6, 2.5, 2.5, "4 Ga at 2.48–2.72 Å", -0.07], [1.6, 2.5, 4.9, "4 Ga at 2.47–2.72 Å", -0.08], [1.0, -3.9, -5.2, "4 Ga at 2.46–2.52 Å", -0.17], [-0.2, -0.8, 0.5, "1 P + 3 Ga at 2.36–2.76 Å", -0.65]]}, "structures_in_r²SCAN": {"about": "Of the main states. Atoms are given in Å from the guest, with z along the line, and at the core y normal to {111}. The crystal's nearest neighbours are 2.36 Å apart. A Löwdin charge depends on its basis, and suits only a comparison of the two places.", "clean_core": {"period_ang": 7.71, "in_7.71_ang_of_line": {"rings_of_3_4_5_or_7_atoms": {"5": 3}, "atoms_without_their_four_usual_neighbours": {"P bonded to 3 Ga and 1 P": 2}}, "shortest_and_longest_bonds_ang": {"Ga–P": [2.31, 2.46], "P–P": [2.26, 2.26]}, "least_and_greatest_bond_angle_deg": [90, 126]}, "at_the_core": {"ang_from_the_core's_middle": 0.7, "side": "the extra half-plane's (compressed)", "clean_site's_Voronoi_volume_percent_over_the_crystal's": 1.3, "clean_site's_neighbours": {"Ga": 3, "P": 1}, "electron's_potential_energy_at_the_clean_site_over_the_far_atoms'_eV": -0.72, "nearest_atoms": "3 Ga at 2.40–2.44 Å", "ang_off_its_site": 1.33, "host_atoms_that_moved_over_0.3_bonds": 1, "Lowdin_charge_e": -0.11, "moment_added_to_the_cell_muB": 0.0, "charge_correction_eV": 0.07, "atoms": ["Se 0.00 0.00 0.00", "Ga -2.19 0.98 -0.14", "Ga -0.06 -2.38 -0.50", "Ga 2.06 0.95 -0.92", "P 3.10 0.13 1.08", "P 1.04 -3.07 1.43", "P -3.19 0.14 1.80", "Ga 1.95 0.88 3.05", "P -1.78 3.30 0.22", "P -3.15 0.14 -2.13", "P -2.28 -3.06 -0.34", "P 1.73 3.25 -1.32", "P 1.01 -3.00 -2.52", "Ga 0.53 3.99 0.55", "Ga 3.23 -2.23 1.19", "P -0.07 -0.06 4.11", "Ga -0.06 -2.35 3.43", "P 3.08 0.13 -2.86"]}, "in_the_perfect_crystal": {"nearest_atoms": "4 Ga at 2.53 Å", "ang_off_its_site": 0.0, "host_atoms_that_moved_over_0.3_bonds": 0, "Lowdin_charge_e": 0.01, "moment_added_to_the_cell_muB": 0.0, "charge_correction_eV": 0.07, "atoms": ["Se 0.00 0.00 0.00", "Ga -1.19 0.84 2.06", "Ga -1.19 0.84 -2.06", "Ga 2.38 0.84 0.00", "Ga 0.00 -2.53 0.00", "P 0.01 -0.01 3.88", "P 0.01 -0.01 -3.88", "P -1.12 3.17 -1.93", "P 3.35 -0.01 1.95", "P -1.12 3.17 1.93", "P 2.23 3.17 0.00", "P 3.35 -0.01 -1.95", "P -3.36 -0.01 1.93", "P -3.36 -0.01 -1.93", "P 1.12 -3.16 1.95", "P 1.12 -3.16 -1.95", "P -2.25 -3.16 0.00"]}}, "notes_on_the_results": {"doubts": ["Atoms over two bonds from the defect moved by up to 1.5 Å, so the core has shifted or been rebuilt, and the value holds for one defect in each 15 Å of line."]}, "run_times": ["r²SCAN relaxation of the host alone in the dipole's cell, with a search for lower electronic states, in our DFT code (576 atoms): 46 s on one H200.", "a search of a defect's sites and shapes, with the learned potential PET-MAD, 2 runs (576 atoms): 148 to 227 s each on 16 vCPUs (AMD EPYC).", "r²SCAN relaxation of the defect in the dipole's cell, with a search for lower electronic states, in our DFT code, 32 runs (576 atoms): 46 to 141 s each on one H100.", "relaxations with a learned potential, and not DFT, 9 runs (576 atoms): 5 to 18 s each on one shared H100.", "r²SCAN relaxation of the host after the guest has left, in the dipole's cell, with a search for lower electronic states, in our DFT code, 7 runs (576 atoms): 49 to 76 s each on one H100.", "HSE06 single point of the defect in the dipole's cell, with a search for lower electronic states, in our DFT code, 3 runs (576 atoms): 109 to 111 s each on one H100.", "HSE06 single point of the host alone in the dipole's cell, with a search for lower electronic states, in our DFT code (576 atoms): 86 s on one H100.", "r²SCAN relaxation of carriers that the clean core traps, in the dipole's cell, with a search for lower electronic states, in our DFT code, 2 runs (576 atoms): 45 to 58 s each on one H200.", "HSE06 single point of carriers that the clean core traps, in the dipole's cell, with a search for lower electronic states, in our DFT code (576 atoms): 82 s on one H200.", "dielectric-dependent r²SCAN hybrid single point of the defect in the dipole's cell, with a search for lower electronic states, in our DFT code (576 atoms): 137 s on one H100.", "dielectric-dependent r²SCAN hybrid single point of the host alone in the dipole's cell, with a search for lower electronic states, in our DFT code (576 atoms): 116 s on one H200.", "r²SCAN relaxation of the host alone in the perfect supercell, with a search for lower electronic states, in our DFT code (576 atoms): 35 s on one H200.", "r²SCAN relaxation of the defect in the perfect supercell, with a search for lower electronic states, in our DFT code, 6 runs (576 atoms): 45 to 127 s each on one H100.", "HSE06 single point of the defect in the perfect supercell, with a search for lower electronic states, in our DFT code, 2 runs (576 atoms): 114 to 119 s each on one H100.", "HSE06 single point of the host alone in the perfect supercell, with a search for lower electronic states, in our DFT code (576 atoms): 79 s on one H200.", "dielectric-dependent r²SCAN hybrid single point of the defect in the perfect supercell, with a search for lower electronic states, in our DFT code (576 atoms): 140 s on one H100.", "dielectric-dependent r²SCAN hybrid single point of the host alone in the perfect supercell, with a search for lower electronic states, in our DFT code (576 atoms): 112 s on one H200."]}